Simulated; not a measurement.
{"formula": "K3NaMo2O8", "space_group": "C2/c", "property": "refractive index and optical absorption", "method": {"name": "r²SCAN by independent particles, moved to HSE06's gap, without excitons, local fields, phonons or spin–orbit coupling", "program": "dft", "known_error": "In our tests on 54 crystals with direct gaps over 1.2 eV, it missed the refractive index measured below the gap by 3% on average, while Abbe numbers were about a quarter too high, and absorption near the edge was often only half the measured."}, "notes": ["The onsets share the error of HSE06's gap. In our tests on 35 oxides of early transition metals to which it gave over 4 eV, HSE06's gap was always wider than the measured one, mostly an edge of absorption, by 1.0 eV on average.", "Coordinates of k are in the reciprocal axes of the conventional cell.", "The remaining notes are on the crystal's structure and ground state.", "In a wide-gap oxide of Ti, V, Nb, Ta, Mo or W, the gap in r²SCAN is typically 0 to 15% below the measured edge of absorption, by our tests."], "structure": {"cell": {"a": 10.372, "b": 6.02, "c": 15.19, "beta": 89.42}, "sites": [["K", "4e", 0, 0.0665, 0.25], ["K", "8f", 0.1733, 0.473, 0.5844], ["Na", "4a", 0, 0, 0], ["Mo", "8f", 0.1611, 0.4754, 0.8612], ["O", "8f", 0.0733, 0.2259, 0.8764], ["O", "8f", 0.079, 0.3109, 0.4196], ["O", "8f", 0.1751, 0.4425, 0.2503], ["O", "8f", 0.1861, 0.0511, 0.0886]], "relaxed_in": "r²SCAN", "starting_structure": "a measured one from the Crystallography Open Database"}, "values": {"refractive_index_at_long_wavelengths": 1.77, "electronic_permittivity": 3.14, "refractive_index_at_589_nm": 1.8, "refractive_index_at_589_nm_by_polarisation": {"nearly perpendicular to the bc plane": 1.79, "along b": 1.8, "at 6° from c": 1.82}, "birefringence_at_long_wavelengths": 0.028, "birefringence_at_589_nm": 0.03, "abbe_number": 34, "onset_of_direct_absorption_at_1_per_μm_eV": 6.06, "onset_above_band_gap_eV": 0.08, "onset_of_direct_absorption_at_10_per_μm_eV": 6.15, "direct_absorption_at_589_nm_per_μm": 0, "efficiency_of_an_ideal_solar_cell_0.5_μm_thick_by_direct_absorption_percent": 0.0}, "ground_state": {"method": "r²SCAN", "program": "dft", "energy_above_hull_meV_per_atom": 1, "magnetic_order": "none"}, "notes_on_the_results": {"notes": ["Every transition is moved up by 1.10 eV, which makes the least direct gap 6.00 eV, as in HSE06. That is also its band gap, to within 0.02 eV.", "The transition across r²SCAN's least direct gap, at the zone-boundary point k = (0.5, 0.5, 0.5), is weak: its Kane energy 2|p|²/m is 0.03 eV, as a mean over polarisations. That is summed over the 2 transitions within about 0.03 eV of the lowest. The first transition at that point whose mean Kane energy is 1 eV or more lies 0.40 eV higher.", "Some polarisation reaches 1 per μm at 6.04 eV, and at 6.12 eV all of them do, a spread of 0.08 eV. The first polarisation lies at 40° from a and the last at 27° from a, 67° apart.", "Up to 13 eV, the mean ε₂, smoothed, has peaks of 7.4 at 6.5 eV, 5.0 at 8.4 eV, 5.5 at 9.3 eV and 4.0 at 11.2 eV."]}, "run_times": {"this_property": ["HSE06 single point with band energies (28 atoms, 12 k-points, bands at 5 k-points): 33 s on 16 vCPUs (AMD EPYC).", "r²SCAN single point with independent-particle optics, 2 runs (28 atoms, 42 k-points): 18 s (1 k-point for the optics, 78 empty bands) and 6.0 min (116 empty bands) on 16 vCPUs (AMD EPYC).", "Together these used 1.8 vCPU-hours."]}}